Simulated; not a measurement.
{"property": "core-level binding energies and their shifts (XPS)", "surface": "bare TiN(100)", "species": "HI (hydrogen iodide), after a reaction on the surface. It is split into I (bonded to the surface's Ti) and H (bonded to the surface's Ti). Within the adsorbate 1 I–H bond opened.", "structure_from": "r²SCAN+rVV10 in our DFT code relaxed it, after a search with a learned potential. That search was for the whole adsorbate and met this product on the way, so other products may lie lower, and the barrier to it wasn't calculated. In that functional it lies at -1.96 eV from the clean slab and the free adsorbate.", "series": ["Core levels of the products of the adsorption of the hydrogen halides on bare TiN(100), changing the halogen", "Core levels of the products of the adsorption of HI on the metals, nitrides and oxides that meet in selective deposition, changing the surface"], "slab": "The slab was cut from the bulk crystal, with 4 atomic layers. The lowest 2 are held at the bulk's places. Here its cell has 52 Ti, 52 N, I and H in all, on 1.16 nm², which makes 0.86 of the added species per nm².", "definition": "A binding energy is the energy that takes one electron out of that atom's core shell, with the other electrons relaxed and the nuclei held, as in the main line of an X-ray photoelectron spectrum (XPS). It counts from the Fermi level. For a shift from a gas, the clean face's work function is added. A shift is this line less the other, so that a positive one is a higher binding energy. Its initial-state part is the change in the depth of the shell's Kohn–Sham level without a hole, and its final-state part is the rest, which is negative where the hole is better screened. Satellites, multiplets and vibrations are left out.", "method": "Plane-wave PAW DFT in VASP 6.6.1, in r²SCAN, RPBE and PBEsol, all on that one structure, with a cutoff of 450 eV, real-space projectors, Gaussian smearing of 0.15 eV, a Γ-centred 3×3 mesh, and the Coulomb kernel cut off across the vacuum. The PAW files are Ti_sv, N_GW, I and H. Each energy is the difference of two self-consistent total energies, with and without the hole (ΔSCF). The hole is spherical and has no spin, and the rest of the core is frozen. The runs have no spin. The electron goes to the Fermi level. Our own classical correction, for a charge and its mirror image with the calculated dipole, takes out the repulsion of the hole's periodic images. Charges are Bader's, from critic2, and count the hole's own. They're only a rough guide to a shift, since a hole makes its atom's basin swell, and the border between two atoms of one element moves easily. So a species' gain of Bader electrons overstates what the hole draws from the slab, most of all where its atom is bonded to the surface. A bond here is a distance within about 0.4 Å of the sum of two covalent radii.", "scale": "The calculation gives only differences, so each functional is made to match one measured line of each element, which no shift depends on: I 3d5/2 at 627.56 eV in HI gas (as given by Beach, 1985); Ti 2p3/2 at 453.8 eV from the Fermi level in titanium (as given by the X-Ray Data Booklet); N 1s at 405.52 eV in NH3 gas (as given by Jana and Herbert, 2023).", "known_errors": "Our lab check was on faces of metals, clean and with atoms or small molecules. r²SCAN missed 19 measured shifts of the substrate's own top atoms by 0.07 eV on average, or 20% of their mean size (RPBE by 0.06 eV and PBEsol by 0.06 eV), and by 0.1 at most, and had the right sign in 15 of the 15 of 0.2 eV or more. It missed 34 binding energies by 0.20 eV on average, or 0.05% (RPBE by 0.26 eV and PBEsol by 0.27 eV), and by 0.7 at most. In a change of those from one species or surface to another it missed by 0.29 eV, or 23% of the changes' mean size. That met our own marks. It had no case like this one, with such a species on this sort of substrate, so these values' errors may be larger. The scale of Ti is set in a metallic crystal, and carries over to other materials less well. On such scales r²SCAN's binding energies of gases were off from measurements by -0.1 to +0.1 eV for Sn, -1.2 to -0.3 eV for Ti, -1.1 to -0.3 eV for Cr, +0.3 to +0.4 eV for Fe and +0.2 to +0.9 eV for Co (at most 0.3%), and no other element was tested. A distance between such a line and another element's has that error too, and shifts between like compounds should be surer. On the molecules by which we chose the PAW files, r²SCAN's shifts differed on average from those of all-electron PySCF, whose whole core relaxes, by 0.05 eV for I (1%; 3 molecules; 0.32 eV in the final-state part alone), 0.09 eV for Ti (3%; 3 molecules; 0.10 eV in the final-state part alone) and 0.04 eV for N (1%; 8 molecules; 0.02 eV in the final-state part alone). In tests on Al, Cu or Ru, a line moved by 0.02 eV on average and 0.07 at most with the holes twice as far apart, at the same coverage (6 holes, in PBEsol); by 0.01 eV on average and 0.02 at most with a finer k-mesh (6 holes, in PBEsol); by 0.04 eV on average and 0.14 at most with a cutoff of 600 eV and exact projectors (6 holes, in r²SCAN). At the top of a tall species the holes' distance moved one by 0.11 eV. No thicker slab of a metal was tested. No shift of a surface species from a free molecule was checked against measurements, and such a one also has the error of the face's vacuum level. The lines are for this coverage, and include the field of the species in the other cells. In three PBEsol tests outside metals, a quarter of the coverage moved a line by 0.14 to 0.37 eV, or 14 to 27% of the species' change to the vacuum level. A line also depends on its structure: bonds 0.02 Å shorter moved one molecule's Hf 4f by 0.22 eV.", "substrate": {"about": "Its own lines are of a hole in a supercell of 128 atoms of the bulk crystal, at the slab's calculated lattice. The scales' crystals have lattices of their own, so even a pure metal's line can differ a little from the one that sets its scale.", "binding_energy_eV": {"Ti 2p3/2": {"r²SCAN": 454.73, "RPBE": 454.75, "PBEsol": 454.76}, "N 1s": {"r²SCAN": 397.22, "RPBE": 397.22, "PBEsol": 397.43}}, "clean_face's_work_function_eV": {"r²SCAN": 2.71, "RPBE": 2.63, "PBEsol": 2.91}, "work_function_with_the_species_in_r²SCAN_eV": 4.34}, "lines": [{"line": "I 3d5/2", "atom": "I1", "which_is": "I, bonded to Ti of the surface", "atoms_like_it_with_itself": 1, "bond_lengths_ang": {"surface Ti": [2.77]}, "height_over_the_clean_face's_outermost_heavy_atom_ang": 2.8, "binding_energy_eV": {"r²SCAN": 619.01, "RPBE": 619.05, "PBEsol": 618.98}, "shifts": [{"from": "free HI's I bonded to H", "eV": {"r²SCAN": -5.84, "RPBE": -5.88, "PBEsol": -5.68}, "initial-state_part_in_r²SCAN_eV": -2.85, "final-state_part_in_r²SCAN_eV": -2.99}], "in_r²SCAN": {"bader_charge_without_and_with_the_hole_e": [-0.65, -0.01], "species'_gain_of_bader_electrons_with_the_hole": 0.36, "correction_for_the_hole's_images_already_included_eV": -0.11}}, {"line": "Ti 2p3/2", "atom": "Ti2", "which_is": "surface Ti bonded to 5 N, and to I of the species", "atoms_like_it_with_itself": 1, "bond_lengths_ang": {"N": [2.12, 2.13, 2.13, 2.13, 2.14], "species I": [2.77]}, "height_over_the_clean_face's_outermost_heavy_atom_ang": 0.0, "binding_energy_eV": {"r²SCAN": 455.08, "RPBE": 455.03, "PBEsol": 455.03}, "shifts": [{"from": "the substrate's own line", "eV": {"r²SCAN": 0.35, "RPBE": 0.28, "PBEsol": 0.27}, "initial-state_part_in_r²SCAN_eV": 0.45, "final-state_part_in_r²SCAN_eV": -0.1}], "in_r²SCAN": {"bader_charge_without_and_with_the_hole_e": [1.86, 1.48], "correction_for_the_hole's_images_already_included_eV": 0.0}}, {"line": "Ti 2p3/2", "atom": "Ti3", "which_is": "surface Ti bonded to H and 5 N", "atoms_like_it_with_itself": 1, "bond_lengths_ang": {"H": [1.75], "N": [2.12, 2.12, 2.13, 2.13, 2.23]}, "height_over_the_clean_face's_outermost_heavy_atom_ang": 0.1, "binding_energy_eV": {"r²SCAN": 455.01, "RPBE": 454.94, "PBEsol": 454.88}, "shifts": [{"from": "the substrate's own line", "eV": {"r²SCAN": 0.28, "RPBE": 0.18, "PBEsol": 0.12}, "initial-state_part_in_r²SCAN_eV": 0.2, "final-state_part_in_r²SCAN_eV": 0.08}], "in_r²SCAN": {"bader_charge_without_and_with_the_hole_e": [1.89, 1.5], "correction_for_the_hole's_images_already_included_eV": 0.0}}], "agreement_of_the_functionals": {"shifts_whose_sign_they_agree_on": 3, "shifts_whose_sign_they_disagree_on": 0, "their_mean_span": "0.15 eV, or 7% of the shifts' mean size"}, "clean_face's_top_atoms'_binding_energies_in_r²SCAN_eV": ["Ti bonded to 5 N, 0.2 Å deep: 454.80", "Ti bonded to 6 N, 2.2 Å deep: 454.55"], "structure": {"about": "In Å, with z along the outward normal. The atoms with lines are numbered, and the rest of the species and the slab's nearest atoms follow.", "cell_ang": [[10.77, 0.0, 0.0], [0.0, 10.77, 0.0], [0.0, 0.0, 20.0]], "atoms": ["I1 0.00 0.00 0.00", "Ti2 0.02 -0.05 -2.77", "Ti3 4.99 -3.36 -2.71", "H 4.99 -3.37 -0.97", "N 4.57 -1.28 -2.82", "N 0.44 -2.13 -2.84", "N 2.91 -3.78 -2.82", "N 5.41 -5.44 -2.82", "N 7.07 -2.94 -2.82", "N -2.07 -0.46 -2.85", "N -0.40 2.04 -2.85", "N 2.11 0.37 -2.84", "N 0.02 -0.05 -4.91", "N 4.99 -3.36 -4.94", "Ti 2.50 -1.70 -2.92", "Ti -1.63 -2.52 -2.93", "Ti 1.67 2.43 -2.93", "Ti 3.33 -5.84 -2.93", "Ti 6.64 -0.88 -2.94", "Ti -2.46 1.61 -2.93", "Ti 7.47 -5.01 -2.93", "Ti 0.44 -2.10 -4.95", "Ti 2.07 0.37 -4.95", "Ti -0.39 2.01 -4.95", "Ti -2.03 -0.46 -4.95", "Ti 2.95 -3.77 -4.95", "Ti 4.58 -1.32 -4.95"]}, "run_times": ["the ground state of a slab in VASP, in PBEsol and then RPBE and then r²SCAN (106 atoms): 2,423 s on 16 vCPUs (AMD EPYC).", "a core hole of a slab in VASP, in PBEsol and then RPBE and then r²SCAN, 3 runs (106 atoms): 1,974 to 4,918 s each on 16 vCPUs (AMD EPYC, Intel Xeon)."]}